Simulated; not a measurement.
{"formula": "Y2O2S", "space_group": "P-3m1", "property": "point defect", "of": {"defect": "Mg on Y's site"}, "method": {"name": "HSE06 supercell at one k-point, with the atoms held where r²SCAN left them after a search in PBEsol, and corrected for its size", "program": "VASP 6.6.1, with our DFT code for the band gap and the permittivities, and pydefect 0.10.1 for the correction", "known_error": "Only two deep acceptors' levels were checked, which were 0.06 and 0.13 eV deeper than measured; it binds localised holes less deeply than our study in r²SCAN, by up to 2 eV in the widest gaps."}, "notes": ["Charges from +1 to −1 were calculated, in a supercell of 60 atoms whose images lie 10.1 Å apart. There, at one mean-value k-point, away from Γ, VASP relaxed eight defect structures with PBEsol, and then, with r²SCAN, the best at each charge that the defect held. A relaxation stops, often at its first step in the second functional, once it is predicted to gain under 4 meV more in the first or 8 meV in the second, and that gain is counted. One that runs out of steps may have up to 50 meV left. The size correction (after Kumagai and Oba) uses a static permittivity of 13.1 to 13.6 by axis.", "Only the nearest neighbours are listed, so longer bonds may be left out.", "The remaining notes are on the crystal's structure and ground state.", "The gap in r²SCAN is typically 20 to 30% too narrow, by our tests."], "caution": "Some of these results are doubtful; see the notes after them.", "values": {"host_band_gap_eV": 4.14, "stable_charges": [0, -1], "further_charges_may_be_stable": true, "transition_levels": [{"charges": "0/-1", "above_valence_band_eV": null, "below_conduction_band_eV": null}]}, "structure": {"cell": {"a": 3.792, "c": 6.6}, "sites": [["Y", "2d", "1/3", "2/3", 0.2831], ["O", "2d", "1/3", "2/3", 0.6292], ["S", "1a", 0, 0, 0]], "relaxed_in": "r²SCAN", "starting_structure": "a calculated one from the Materials Project"}, "ground_state": {"method": "r²SCAN", "program": "our DFT code", "energy_above_hull_meV_per_atom": 0, "magnetic_order": "none"}, "notes_on_the_results": {"notes": ["VASP then ran HSE06 on three of the defect's structures and on the perfect cell, with the atoms held. Those are the states that were stable in r²SCAN or might become so, and the hybrid hasn't tested any other charge. The valence-band top is the perfect cell's highest level, moved by r²SCAN's step from its k-point to the true top, and the gap of 4.1 eV is HSE06's by our DFT code.", "As the Fermi level rises through the gap, the defect's charge goes from 0 to −1. (0/−1) isn't settled: at a charge of 0, the study in r²SCAN, with self-interaction taken out, traps its hole, and the hybrid binds it less than that study does, and by under 0.6 eV if at all, on a structure from that study. It isn't known whether the defect can turn positive.", "Counting from the valence-band top, the study from r²SCAN's energies, in the same gap, has (0/−1) at 0.51 eV. That study's energy at a charge of 0 isn't plain r²SCAN's, whose self-interaction tends to spread a carrier. The trapped hole's energy is taken from its orbital, as calculated in the same structure without that carrier.", "At a charge of −1, it has 4 O at 2.10 to 2.14 Å and 3 S at 3.06 Å, where Y had 4 O at 2.27 Å and 3 S at 2.88 Å, and lies 0.3 Å off the site.", "With self-interaction taken out, the study in r²SCAN traps a hole 0.51 eV from the valence-band top, at a charge of 0. Methods can differ by half an eV or more on such a carrier, even on one structure.", "These further numbers aren't settled. A state at a charge of 0 isn't counted, since a carrier is bound less than in r²SCAN with its self-interaction taken out. If it is counted, then by HSE06's own states, at 0 and −1, (0/−1) lies 0.27 eV above the valence-band top. The energy of so spread a hole depends on the cell. At its one k-point, the perfect crystal's highest filled level lies 0.27 eV below the valence-band top, and the hole gains up to 0.13 eV by exchange with itself.", "No starting structure put a second hole into the first one's distortion, so a state with two may lie lower than any here, which would deepen its level or add one.", "HSE06 often makes so wide a gap too narrow, by a few tenths of an eV or, in the widest, by over 2 eV, so levels may lie further from one edge or both than is given, and one just inside the true gap may be missed."]}, "run_times": {"this_property": ["Our DFT code, r²SCAN single point (5 atoms, 144 k-points): 5 s on 4 vCPUs (Intel Xeon).", "Our DFT code, HSE06 single point with band energies (5 atoms, 75 k-points, bands at 3 k-points): 10 s on 16 vCPUs (AMD EPYC).", "Our DFT code, r²SCAN single point with band energies (5 atoms, 288 k-points, bands at 4 k-points): 6 s on 4 vCPUs (AMD EPYC).", "Our DFT code, r²SCAN DFPT Γ-point phonons, permittivity and Born charges with their ground state (5 atoms, 144 k-points, further k-points of its own for the field's response): 19 s on 4 vCPUs (AMD EPYC).", "pydefect, finite-size charge corrections, 15 runs: 2 to 4 s each on 4 vCPUs (Intel Xeon), summing to 36 s.", "Its runs, timed or not, include those on the perfect crystal, and the semilocal search for the defect's structures."]}}